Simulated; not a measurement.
{"formula": "Ag2CdSiTe3Se", "space_group": "Cm", "property": "effective masses", "method": {"name": "r²SCAN+rVV10 without spin–orbit coupling or phonons, as the bare bands' conductivity masses, averaged over each edge's carriers at 300 K", "program": "The DFT code and BoltzTraP2 26.3.1", "known_error": "In our tests against HSE06 with spin–orbit coupling, r²SCAN's mean masses were 8% off for the electrons of 12 semiconductors and 13% off for the holes of nine, which were mostly too light."}, "notes": ["A carrier's mass is the harmonic mean over directions.", "The distance to the next band is the least at one k-point, among the states within 0.1 eV of the edge.", "Spin–orbit coupling on its heavy atoms can change the masses markedly.", "Coordinates of k are in the reciprocal axes of the conventional cell.", "The remaining notes are on the crystal's structure and ground state.", "r²SCAN+rVV10 puts Cu's and Ag's filled d levels too high, so such a compound's gap is typically 0.6 to 1.1 eV too narrow, and can close.", "With spin–orbit coupling a gap in r²SCAN+rVV10 is usually too narrow, so it needn't be nearer the real one than the gap without."], "structure": {"cell": {"a": 8.649, "b": 8.768, "c": 7.509, "beta": 124.24}, "sites": [["Ag", "4b", 0, 0.2339, 0], ["Cd", "2a", 0.508, 0, 0.4807], ["Si", "2a", 0.0165, 0, 0.4788], ["Te", "2a", 0.6615, 0, 0.2288], ["Te", "4b", 0.1205, 0.2275, 0.7269], ["Se", "2a", 0.1258, 0, 0.262]], "relaxed_in": "r²SCAN+rVV10", "starting_structure": "a calculated one from the Open Quantum Materials Database"}, "values": {"electron_mass_mₑ": 0.12, "electron_masses_by_direction_mₑ": {"at 2° from the normal to the bc plane": 0.11, "along b": 0.11, "at 2° from c": 0.14}, "electron_density_of_states_mass_mₑ": 0.11, "effective_density_of_conduction_states_at_300_K_per_cm3": 9.4e+17, "conduction_bottom_at": "Γ", "distance_to_the_next_conduction_band_eV": 1.16, "hole_mass_mₑ": 0.58, "hole_masses_by_direction_mₑ": {"at 9° from a": 0.26, "along b": 1.4, "at 9° from the normal to the ab plane": 1.6}, "hole_density_of_states_mass_mₑ": 1.6, "effective_density_of_valence_states_at_300_K_per_cm3": 5.1e+19, "valence_top_at": "zone-boundary point k = (1, 0, −0.5)", "distance_to_the_next_valence_band_eV": 0.03}, "ground_state": {"method": "r²SCAN+rVV10", "program": "dft", "energy_above_hull_meV_per_atom": 41, "magnetic_order": "none"}, "notes_on_the_results": {"notes": ["The valence band comes within 0.02 eV of its top at Γ too."]}, "run_times": {"this_property": ["r²SCAN+rVV10 single point with band energies, 5 runs (8 atoms, 100 k-points): from 12 s (bands at 72 k-points) to 22 s (bands at 320 k-points) on 16 vCPUs (AMD EPYC), summing to 89 s.", "r²SCAN+rVV10 single point with band energies (8 atoms, 100 k-points, bands at 25 k-points): 25 s on 4 vCPUs (AMD EPYC).", "BoltzTraP2, band interpolation and Boltzmann transport (8 atoms, 4 bands, 613 irreducible k-points): 24 s on 4 vCPUs (Intel Xeon).", "Together these used 27 vCPU-minutes."]}}